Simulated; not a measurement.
{"step": "Ru(dmbd)* + O* → Ru(CH3C(CH)C(CH2)CH3)* + OH*", "abbreviations": {"dmbd": "2,3-dimethylbutadiene, C6H10"}, "face": "Ru(0001)", "about": "Part of a network of reactions for the thermal atomic layer deposition of Ru on itself. The slab was cut from the crystal at rev-vdW-DF2's lattice (a = 2.711, c = 4.276 Å), and is 6.4 Å thick, with its lowest 50% of atoms held. In rev-vdW-DF2's tests of this slab with Cl, CO and an adatom, a finer k-mesh than the energies' moved an energy of adsorption by up to 0.01 eV (0.5%), a wider cell (where the site was the same) by 0.01 eV (0.6%), and more held layers by 0.07 eV (3.3%), where the percentages are of those energies' mean size.", "method": "Plane-wave PAW DFT in our DFT code. rev-vdW-DF2 made the structures and vibrations, from starts that learned potentials proposed, and r²SCAN+rVV10, optB88-vdW and RPBE are single points on those structures. optB88-vdW is close kin to rev-vdW-DF2, so their agreement shows little, and RPBE has no dispersion, so it binds large fragments too weakly. A star marks what is adsorbed. Each fragment is alone in its cell on a clean face, where a film that grows is crowded and rough. Energies are electronic, with no zero-point energy unless they say so. The slab is Ru64, with its lowest 32 atoms held, in a cell of 1.02 nm² by 25 Å, with a dipole correction. Its k-mesh is 2×2 shifted for structures and 3×3 shifted for energies, which are extrapolated from a Gaussian smearing of 0.2 eV. Each energy had a search for lower electronic states. rev-vdW-DF2's also tested for a magnet, and the other methods have spin only where it found one. Wavenumbers are with the slab held still, so by the reduced mass the stretch of a bond to one of its atoms is too low, by up to about half where that atom is much the lighter. Reactants and products are each at their lowest found, and apart, from runs that aren't among those timed here. Atoms count as bonded within 1.22 times the sum of their covalent radii plus 0.1 Å, and hollows of different stacking aren't told apart.", "search": "The learned potential PET-MAD began 18 scans and 40 guesses with the bonds half made, and refined the lowest, which it also tried at 24 other places. Another learned potential climbed from 32 copies of the lowest tops. DFT tried 3 of the lowest paths, and a lower one may exist. Moves between sites and conformers are taken to be faster than the step. One calculator jumped between all these structures, which is the likely cause of any warning on its trajectory's energy.", "known_errors": ["Against 15 barriers of small molecules on Ru, Rh, Ir and NiAl, derived from measurements (three are those of functionals that match molecular beams, one of them RPBE), the mean absolute error was 0.41 eV (46% of the mean size) in rev-vdW-DF2, 0.50 (55%) in r²SCAN+rVV10, 0.35 (39%) in optB88-vdW and 0.16 (18%) in RPBE. On average rev-vdW-DF2 put the 7 from the gas 0.56 eV (77%) too low, the 5 splittings on the surface 0.29 eV (31%) too low and the 3 recombinations 0.28 eV (22%) too high. In rev-vdW-DF2, 29 differences between them of over 0.2 eV (0.87 on average) were 58% off, and 86% had the right sign. So rev-vdW-DF2 missed our pass mark (0.2 eV and 25%, with differences under 50% off and 85% right in sign). RPBE met it. Trends between faces are barely tested. No measured case had a halogen, a precursor or a large ligand, or was on Mo or a silicide.", "In all 26 whole reactions that were checked against tabulated enthalpies (of metal halides, carbonyls and RuO₄), all four methods put the way from the gaseous precursor to the film too far uphill, by a mean 1.6 to 1.9 eV a molecule (47% to 57% of the mean size). Their spread doesn't show this error, and how it's shared among the steps is unknown.", "A random 162 steps were searched again on PET-MAD alone, about three times as hard and from another seed. In rev-vdW-DF2 its top was over 0.1 eV lower (about 14% of a typical barrier) in 24, and that much higher in 11. Only 10 of the lower ones were converged saddles that lead to the products, and those were at most 0.5 eV lower.", "As a test of the program alone, VASP made r²SCAN+rVV10 single points on the same structures for 1099 steps of smaller fragments without spin. Its barriers differed from our DFT code's by a mean 0.004 eV (0.6% of their mean size), and by at most 0.03."], "outcome": "The top is a saddle that was converged on DFT's forces, with a negative curvature along its mode. DFT relaxations from its two sides gave the structures before and after it. Those could stop at 0.05 eV/Å, so either may be a shelf and no true minimum.", "top_above_the_reactants_eV": {"rev-vdW-DF2": 1.68, "r²SCAN+rVV10": 1.79, "optB88-vdW": 1.74, "RPBE": 1.65, "range": "0.14 eV, 8% of their mean size (0.11 eV without RPBE)"}, "reaction_energy_eV": {"rev-vdW-DF2": 0.51, "r²SCAN+rVV10": 0.49, "optB88-vdW": 0.66, "RPBE": 1.05, "range": "0.56 eV, 83% of their mean size (0.17 eV without RPBE)", "signs": "agree"}, "rates": {"about": "By transition-state theory, at kT/h over the highest in free energy of the top and the two sides, with no tunnelling, diffusion or count of equivalent paths. Where two fragments meet, a constant is per site, and is to be multiplied by both coverages. The adsorbate's atoms vibrate harmonically on a rigid slab, with imaginary modes and those under 50 cm⁻¹ raised to that, which understates the entropy of what is loosely bound.", "°C": [200, 300, 400], "forward": {"rev-vdW-DF2_zero_point_change_to_the_top_eV": -0.16, "rev-vdW-DF2_prefactor_over_the_top_at_300_°C_per_s": "3.9e+12", "log10_rate_constant_per_s": {"rev-vdW-DF2": [-3.6, -0.7, 1.3], "r²SCAN+rVV10": [-4.8, -1.7, 0.5], "optB88-vdW": [-4.2, -1.2, 0.9], "RPBE": [-3.3, -0.5, 1.5], "range": [1.5, 1.2, 1.0], "range_without_RPBE": [1.2, 1.0, 0.8]}}, "backward": {"rev-vdW-DF2_zero_point_change_to_the_top_eV": -0.05, "rev-vdW-DF2_prefactor_over_the_top_at_300_°C_per_s": "3.5e+13", "log10_rate_constant_per_s": {"rev-vdW-DF2": [1.6, 3.7, 5.2], "r²SCAN+rVV10": [0.1, 2.5, 4.2], "optB88-vdW": [2.6, 4.5, 5.9], "RPBE": [7.7, 8.7, 9.4], "range": [7.6, 6.2, 5.2], "range_without_RPBE": [2.5, 2.0, 1.7]}}}, "in_rev-vdW-DF2": {"apart": {"Ru(dmbd)*": "Ru to 3 Ru", "O*": "O to 3 Ru", "Ru(CH3C(CH)C(CH2)CH3)*": "Ru to 3 Ru; C to 3 Ru; H to 1 Ru; C to 1 Ru", "OH*": "O to 3 Ru"}, "along_the_path": {"before": {"eV_against_the_top_on_the_structures_mesh": -1.37, "parting_C2–H3_Å": 1.09, "forming_H3–O18_Å": 2.83, "bonded": "Ru to 3 Ru; O to 3 Ru"}, "top": {"eV_against_the_top_on_the_structures_mesh": 0.0, "parting_C2–H3_Å": 1.53, "forming_H3–O18_Å": 1.14, "bonded": "Ru to 3 Ru; O to 3 Ru"}, "after": {"eV_against_the_top_on_the_structures_mesh": -0.17, "parting_C2–H3_Å": 2.38, "forming_H3–O18_Å": 0.98, "bonded": "Ru to 3 Ru; O to 3 Ru"}}, "at_the_top": {"bonds_to_the_slab_Å": {"Ru1–Ru(s)": [2.36, 2.5, 2.67], "O18–Ru(s)": [2.09, 2.13, 2.13]}, "own_bonds_Å": {"Ru1–C2": 2.04, "Ru1–C5": 2.34, "C2–C5": 1.41, "C5–C6": 1.51, "Ru1–C10": 2.23, "C5–C10": 1.45, "Ru1–C11": 2.18, "C10–C11": 1.42, "C10–C14": 1.51}, "bader_charge_e": -0.52, "bader_charges_e": {"Ru1": 0.33, "C2": -0.37, "C5": -0.04, "C6": 0.03, "C10": -0.09, "C11": -0.14, "C14": 0.03, "O18": -1.0}, "work_function_eV": {"clean": 5.3, "with_it": 4.18}, "d_band_centre_of_the_bonded_atoms_when_clean_eV": -1.46, "largest_move_of_a_slab_atom_Å": 0.15, "wavenumbers_cm-1": "896i 36 62 76 99 109 125 163 167 178 191 287 301 332 351 384 406 437 489 529 559 630 721 726 734 894 916 974 980 996 1000 1016 1138 1163 1217 1285 1350 1360 1365 1381 1423 1428 1439 1449 1461 2934 2940 2993 2997 3012 3026 3030 3035 3115", "structure_Å": "Ru1 0.00 0.00 1.89; C2 -0.09 1.57 3.18; H3 1.08 2.13 2.37; H4 -0.64 2.53 3.16; C5 -0.51 0.60 4.10; C6 -1.75 0.79 4.94; H7 -1.59 0.43 5.97; H8 -2.60 0.23 4.52; H9 -2.03 1.85 4.97; C10 0.09 -0.72 4.01; C11 1.35 -0.88 3.36; H12 1.73 -1.89 3.23; H13 2.11 -0.10 3.42; C14 -0.65 -1.93 4.51; H15 -1.72 -1.90 4.26; H16 -0.23 -2.84 4.08; H17 -0.57 -2.00 5.61; O18 1.55 2.64 1.46; Ru(s) 1.57 -0.57 0.03; Ru(s) 0.12 1.92 0.05; Ru(s) -1.36 -0.57 0.05; Ru(s) 2.87 1.84 0.05; Ru(s) 1.46 4.22 0.04"}}, "run_times": ["a search for a fragment's poses with the learned potential PET-MAD (81 atoms): 263 s on 16 vCPUs (AMD EPYC).", "a search for a step's saddles with the learned potential PET-MAD (82 atoms): 765 s on 16 vCPUs (AMD EPYC).", "rev-vdW-DF2 search for a saddle and its ends in our DFT code, with the learned potential PET-MAD choosing the steps (82 atoms): 740 s on 16 vCPUs (AMD EPYC).", "rev-vdW-DF2 relaxation of a slab in our DFT code (64 atoms): 29 s on 16 vCPUs (AMD EPYC).", "rev-vdW-DF2 single point on a slab in our DFT code, with a search for lower electronic states, 3 runs (64 to 82 atoms): 18 to 319 s each on 16 vCPUs (AMD EPYC).", "r²SCAN+rVV10 single point on a slab in our DFT code, with a search for lower electronic states, 2 runs (64 to 82 atoms): 115 to 135 s each on 16 vCPUs (AMD EPYC).", "optB88-vdW single point on a slab in our DFT code, with a search for lower electronic states, 2 runs (64 to 82 atoms): 35 to 52 s each on 16 vCPUs (AMD EPYC).", "RPBE single point on a slab in our DFT code, with a search for lower electronic states, 2 runs (64 to 82 atoms): 31 to 39 s each on 16 vCPUs (AMD EPYC).", "searches for saddles and their ends with a learned potential, and not DFT (82 atoms): 18 s on one shared H100.", "rev-vdW-DF2 force constants of an adsorbate by finite differences in our DFT code, 3 runs (82 atoms): 407 to 550 s each on 16 vCPUs (AMD EPYC)."]}